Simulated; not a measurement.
{"formula": "C12H14N2O6S", "space_group": "C2/c", "property": "spin–orbit splittings at the band edges", "method": {"name": "r²SCAN with spin–orbit coupling", "program": "dft", "known_error": "In our tests on 11 semiconductors with no atom heavier than tellurium, r²SCAN's split-off energies were typically 5% under the measured ones (in Carrier and Wei, arXiv:cond-mat/0403409), while its gaps are usually too narrow, and its spin splittings have had only one test against measurement (Sakano et al., arXiv:1205.3005)."}, "notes": ["The bands, and so the gap, were made self-consistent with spin–orbit coupling, with no atom moved.", "The crystal has an inversion, which with time reversal keeps every level twofold, so no band's spins are split.", "Coordinates of k are in the reciprocal axes of the conventional cell.", "The remaining notes are on the crystal's structure and ground state.", "In a crystal of molecules, the gap in r²SCAN+rVV10 was typically 35 to 45% narrower than by G₀W₀ in our tests."], "structure": {"cell": {"a": 14.441, "b": 8.75, "c": 11.002, "beta": 109.99}, "sites": [["C", "8f", 0.0308, 0.0997, 0.3148], ["C", "8f", 0.0305, 0.372, 0.3143], ["C", "8f", 0.0621, 0.2356, 0.3811], ["C", "8f", 0.1105, 0.0908, 0.988], ["C", "8f", 0.1883, 0.2947, 0.1241], ["C", "8f", 0.1946, 0.4655, 0.1162], ["H", "8f", 0.054, 0.4796, 0.3638], ["H", "8f", 0.1088, 0.2344, 0.4815], ["H", "8f", 0.123, 0.4818, 0.6001], ["H", "8f", 0.1551, 0.259, 0.1949], ["H", "8f", 0.2213, 0.5001, 0.0386], ["H", "8f", 0.2456, 0.4924, 0.7081], ["H", "8f", 0.2405, 0.2614, 0.854], ["O", "8f", 0.071, 0.2685, 0.7126], ["O", "8f", 0.1249, 0.2405, 0.9967], ["O", "8f", 0.1412, -0.0016, 0.074], ["N", "8f", 0.0545, 0.0505, 0.8614], ["S", "4e", 0, 0.8139, 0.25]], "relaxed_in": "r²SCAN+rVV10", "starting_structure": "a measured one from the Crystallography Open Database"}, "values": {"r²SCAN_gap_without_the_coupling_eV": 4.08, "r²SCAN_gap_with_the_coupling_eV": 4.08, "valence_top_at": "near k = (0, 0.5, 0)", "conduction_bottom_at": "Γ", "valence_spin_splitting_meV": 0, "valence_spin_splitting_coefficient_α_eV_Å": 0, "conduction_spin_splitting_meV": 0, "conduction_spin_splitting_coefficient_α_eV_Å": 0}, "ground_state": {"method": "r²SCAN+rVV10", "program": "dft", "energy_above_hull_meV_per_atom": 240, "magnetic_order": "none"}, "notes_on_the_results": {"notes": ["Without the coupling, neither edge is a threefold level that lies clear of the other bands, so no split-off energy is given."]}, "run_times": {"this_property": ["r²SCAN single point, 2 runs (70 atoms): 19 s (18 k-points) and 40 s (75 k-points) on 16 vCPUs (Intel Xeon).", "r²SCAN single point with band energies, 2 runs (70 atoms, 18 k-points): 22 s (bands at 23 k-points) and 44 s (bands at 51 k-points) on 16 vCPUs (Intel Xeon).", "r²SCAN+SOC single point with band energies (70 atoms, 18 k-points, with a search for the band edges over many further k-points): 44 s on 16 vCPUs (Intel Xeon).", "Together these used 45 vCPU-minutes."]}}